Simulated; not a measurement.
{"formula": "Y6TeO12", "space_group": "R-3", "property": "surface energy and band edges", "of": {"face": "(1 1 -2 0)", "termination": "Y, with O at 0.24 Å beneath it as cut"}, "method": {"name": "r²SCAN on a slab, with HSE06 for the band edges that are marked so", "program": "dft", "known_error": "In our tests on ten faces, ionisation energies were on average 0.4 eV off in HSE06 and 0.8 in r²SCAN, and up to 1.1 and 1.7 too low (MgO), and seven faces' affinities 0.3 and 0.4 eV off on average, and up to 0.9 and 1.2; the surface energy is untested."}, "notes": ["The band edges are the crystal's own, and leave out the face's states in the gap.", "The cut breaks 22.8 Y–O (2.23 to 2.66 Å) bonds per nm², for the two new faces together.", "The slab is bare and stoichiometric. A learned potential (PET-OMat) chose its cut and starting positions, from which r²SCAN relaxed it, with its middle held. A reconstruction may have been missed.", "The values leave out spin–orbit coupling.", "The remaining notes are on the crystal's structure and ground state.", "The gap in r²SCAN is typically 20 to 30% too narrow, by our tests."], "caution": "Some of these results are doubtful; see the notes after them.", "structure": {"cell": {"a": 9.784, "c": 9.333}, "sites": [["Y", "18f", 0.0415, 0.2532, 0.6441], ["Te", "3a", 0, 0, 0], ["O", "18f", 0.0318, 0.2241, 0.4011], ["O", "18f", 0.0408, 0.185, 0.8888]], "relaxed_in": "r²SCAN", "starting_structure": "a calculated one from the Materials Project", "slab": {"atoms": 95, "thickness_A": 24.5, "surface_cell": {"a": 6.45, "b": 8.4, "gamma": 103.4}}}, "values": {"surface_energy_J_per_m2": 1.4, "ionisation_energy_eV": 4.59, "electron_affinity_eV": 0.9, "ionisation_energy_hse06_eV": 5.27, "electron_affinity_hse06_eV": 0.52, "gap_at_face_eV": 3.34, "empty_surface_states_below_conduction_bottom_eV": 0.34, "tensile_surface_stress_averaged_over_directions_N_per_m": 0.9, "outer_atoms_move_out_from_slab_middle_A": {"Y": -0.25}}, "ground_state": {"method": "r²SCAN", "program": "dft", "energy_above_hull_meV_per_atom": 0, "magnetic_order": "none"}, "notes_on_the_results": {"notes": ["The lowest of the face's empty states lies only 1.25 eV under the vacuum level, and so may reach well outside the face."]}, "run_times": {"this_property": ["The learned potential PET-OMat, first guess at the structure, which DFT may not use (19 atoms): 9 s on 4 vCPUs (Intel Xeon).", "The learned potential PET-OMat, screening and relaxations of candidate slabs, 3 runs (at most 128 atoms): from 1.7 min (1 face) to 5.6 min (15 faces) on 16 vCPUs, summing to 9.2 min.", "r²SCAN relaxation in a fixed cell, 6 runs (cell with vacuum): from 27 s (76 atoms, 4 k-points, 5 steps) to 80 s (171 atoms, 3 k-points, 6 steps) on 16 vCPUs (AMD EPYC), summing to 4.2 min.", "r²SCAN single point, 9 runs (cell with vacuum): from 11 s (57 atoms, 4 k-points) to 77 s (171 atoms, 4 k-points) on 16 vCPUs (AMD EPYC), summing to 4.6 min.", "r²SCAN single point, 3 runs (19 atoms): from 16 s (52 k-points) to 18 s (72 k-points) on 4 vCPUs (AMD EPYC), summing to 51 s.", "r²SCAN single point with band energies, 3 runs (cell with vacuum): from 58 s (114 atoms, 9 k-points, bands at 6 k-points) to 3.4 min (171 atoms, 4 k-points, bands at 11 k-points) on 16 vCPUs (AMD EPYC), summing to 5.6 min.", "r²SCAN single point with band energies, 2 runs (19 atoms, bands at 1 k-point): 7 s (3×3×3 k-mesh) and 9 s (54 k-points) on 4 vCPUs (AMD EPYC).", "HSE06 single point with band energies (19 atoms, 3×3×3 k-mesh, bands at 1 k-point): 13 s on 16 vCPUs (AMD EPYC).", "HSE06 single point, 3 runs (cell with vacuum): from 56 s (57 atoms, 4 k-points) to 2.4 min (114 atoms, 2 k-points) on 16 vCPUs (AMD EPYC), summing to 4.6 min.", "Together these used 7.7 vCPU-hours.", "These runs were for 3 cuts of its faces together."]}}